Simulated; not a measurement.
{"formula": "BiIn2Se4", "space_group": "P4/nnc", "property": "point defect", "of": {"defect": "interstitial H"}, "method": {"name": "DD-RSH-CAM supercell at one k-point, with the atoms held where r²SCAN+rVV10 left them after a search in PBEsol, and corrected for its size", "program": "VASP 6.6.1, with our DFT code for the band gap and the permittivities, and pydefect 0.10.1 for the correction", "known_error": "Hydrogen's levels were 0.13 eV from measured ones on average in eight semiconductors."}, "notes": ["Charges from +1 to −1 were calculated, in a supercell of 56 atoms whose images lie 11.1 Å apart. There, at one mean-value k-point, away from Γ, VASP relaxed twelve defect structures with PBEsol, and then, with r²SCAN+rVV10, the best at each charge that the defect held. A relaxation stops, often at its first step in the second functional, once it is predicted to gain under 4 meV more in the first or 8 meV in the second, and that gain is counted. One that runs out of steps may have up to 50 meV left. The size correction (after Kumagai and Oba) uses a static permittivity of 10.6 to 19.8 by axis.", "Only its likeliest places were calculated, so a lower one may have been missed. Only the nearest neighbours are listed, so longer bonds may be left out.", "The remaining notes are on the crystal's structure and ground state.", "Without spin–orbit coupling, the gap in r²SCAN+rVV10 of a compound of Pb, Bi or Po can be far wider than the real one, as it is in PbTe and Bi₂Te₃.", "With spin–orbit coupling a gap in r²SCAN+rVV10 is usually too narrow, so it needn't be nearer the real one than the gap without."], "caution": "Some of these results are doubtful; see the notes after them.", "structure": {"origin_choice": 2, "cell": {"a": 7.837, "c": 13.611}, "sites": [["Bi", "4e", 0.25, 0.25, 0.1322], ["In", "4c", 0.25, 0.75, 0.75], ["In", "4d", 0.25, 0.75, 0], ["Se", "16k", 0.064, 0.5789, 0.1257]], "relaxed_in": "r²SCAN+rVV10", "starting_structure": "a guess, made by putting other elements into another crystal's structure, and relaxing or resizing it with learned potentials"}, "values": {"host_band_gap_eV": 2.52, "stable_charges": [1, 0, -1], "transition_levels": [{"charges": "+1/0", "above_valence_band_eV": 1.62, "below_conduction_band_eV": 0.89}, {"charges": "0/-1", "above_valence_band_eV": 1.88, "below_conduction_band_eV": 0.64}]}, "ground_state": {"method": "r²SCAN+rVV10", "program": "our DFT code", "energy_above_hull_meV_per_atom": 0, "magnetic_order": "none"}, "notes_on_the_results": {"notes": ["VASP then ran DD-RSH-CAM on three of the defect's structures and on the perfect cell, with the atoms held. Those are the states that were stable in r²SCAN or might become so, and the hybrid hasn't tested any other charge. The valence-band top is the perfect cell's highest level, moved by r²SCAN's step from its k-point to the true top, and the gap of 2.5 eV is DD-RSH-CAM's by our DFT code. These values leave out spin–orbit coupling, which narrows the ground state's gap by 0.46 eV. DD-RSH-CAM's share of exact exchange falls from 100% at short range to 13% at long range, which is the inverse of the crystal's electronic permittivity, and is half way between at 0.4 Å.", "As the Fermi level rises through the gap, the defect's charge goes from +1 to 0, then −1. (+1/0) lies 1.62 eV above the valence-band top and 0.89 eV below the conduction-band bottom. (0/−1) lies 1.88 eV above the valence-band top and 0.64 eV below the conduction-band bottom.", "Counting from the valence-band top, the study from r²SCAN+rVV10's energies, in HSE06's gap of 2.3 eV, has (+1/0) at 1.25 eV; (0/−1) at 1.70 eV. That puts (+1/0) 1.04 eV and (0/−1) 0.60 eV below HSE06's conduction-band bottom.", "At a charge of +1, it has 1 Se at 1.49 Å. At a charge of 0, with one unpaired electron and 80% of the atoms' spin on one Bi, it has 1 Bi at 1.83 Å. At a charge of −1, it has 1 Bi at 1.88 Å.", "At a charge of +1 at least one starting structure didn't settle, or rearranged the whole cell, and is left out.", "The remaining notes are on the crystal's structure and ground state.", "The ground state's band edges weren't searched for again with spin–orbit coupling, so its gap with that may be too wide."]}, "run_times": {"this_property": ["Our DFT code, r²SCAN DFPT permittivity and Born charges with their ground state (28 atoms, 16 k-points, further k-points of its own for the field's response): 43 s on 16 vCPUs (AMD EPYC).", "Our DFT code, RPA@r²SCAN dielectric matrix at one q-point with its ground state (28 atoms, 1 k-point, 3,487 empty bands, 100 eV screening cutoff): 2.5 min on 16 vCPUs (AMD EPYC).", "Our DFT code, DD-RSH-CAM single point (28 atoms, 18 k-points): 4.0 min on 32 vCPUs (Intel Xeon).", "Our DFT code, DD-RSH-CAM's screened stand-in single point with band energies (28 atoms, 18 k-points, bands at 2 k-points): 4.4 min on 32 vCPUs (AMD EPYC).", "Our DFT code, r²SCAN single point (28 atoms, 18 k-points): 26 s on 4 vCPUs (AMD EPYC).", "Our DFT code, r²SCAN single point (28 atoms, 75 k-points): 13 s on 16 vCPUs (AMD EPYC).", "Our DFT code, r²SCAN single point with band energies, 3 runs (28 atoms, 18 k-points): from 14 s (bands at 16 k-points) to 36 s (bands at 17 k-points) on 16 vCPUs (AMD EPYC), summing to 68 s.", "Our DFT code, HSE06 single point with band energies (28 atoms, 18 k-points, bands at 2 k-points): 4.2 min on 32 vCPUs (AMD EPYC).", "Our DFT code, r²SCAN single point with band energies (28 atoms, 32 k-points, bands at 4 k-points): 14 s on 16 vCPUs (AMD EPYC).", "Our DFT code, r²SCAN DFPT Γ-point phonons, permittivity and Born charges with their ground state (28 atoms, 16 k-points, further k-points of its own for the field's response): 2.0 min on 16 vCPUs (AMD EPYC).", "pydefect, finite-size charge corrections, 14 runs: 2 to 3 s each on 4 vCPUs (AMD EPYC), summing to 32 s.", "Its runs, timed or not, include those on the perfect crystal, and the semilocal search for the defect's structures."]}}